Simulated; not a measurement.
{"formula": "K2MnSe2", "space_group": "Ibam", "property": "altermagnetism and spin splitting", "method": {"name": "r²SCAN+rVV10", "program": "dft", "known_error": "Its classing of a given order agreed with a second analysis for all 137 antiferromagnets in our tests, so it is as sure as the calculated order and structure."}, "notes": ["These values belong to the calculated collinear order, which may well not be the real one, and another order would have others.", "The remaining notes are on the crystal's structure and ground state.", "Without a U, the gap in r²SCAN+rVV10 of a compound with moments on an open d shell can be several times too narrow.", "r²SCAN+rVV10 can choose the wrong magnetic order, or give one to a crystal that really has none."], "structure": {"cell": {"a": 7.065, "b": 13.13, "c": 6.327}, "sites": [["K", "8j", 0.1634, 0.3543, 0], ["Mn", "4a", 0, 0, 0.25], ["Se", "8j", 0.1981, 0.1061, 0]], "relaxed_in": "r²SCAN+rVV10", "starting_structure": "a measured one from the Crystallography Open Database"}, "values": {"is_altermagnet": false, "largest_spin_moment_within_a_sphere_μB": 4.16}, "ground_state": {"method": "r²SCAN+rVV10", "program": "dft", "energy_above_hull_meV_per_atom": 0, "magnetic_order": "antiferromagnetic"}, "notes_on_the_results": {"notes": ["In the calculated order, spins are opposed in all of the Mn–Mn pairs at 3.16 Å. The real crystal's pattern can be another.", "It isn't an altermagnet, since an inversion takes one spin's atoms to the other's, which makes the two spins' bands the same at every k-point. None of the orders that were searched is one."]}}